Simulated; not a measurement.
{"formula": "SrLa2Cu2O6", "space_group": "I4/mmm", "property": "magnetic ordering temperature, exchange couplings and magnons", "method": {"name": "r²SCAN linear response, with a classical Monte Carlo", "program": "The DFT code and UppASD 6.0.2"}, "notes": ["The spins are turned slightly, with all the electrons free to relax, and the energy is mapped on E = −Σ J e·e over pairs of unit vectors, so a positive J favours parallel spins.", "The response leaves out the U with which the crystal was relaxed.", "The Curie–Weiss temperature is much rougher than an ordering temperature, and can have the wrong sign where couplings compete.", "A coupling's neighbours are the number of such pairs that an atom of its first site has, on average.", "With the same couplings, quantum spins S would have mean-field and Curie–Weiss temperatures (S + 1)/S times as large as these classical ones.", "The remaining notes are on the crystal's structure and ground state.", "In our tests on ten oxides and oxychlorides of divalent Cu, the gap in r²SCAN with a U missed measured ones by 0.4 eV on average, and was from 1.0 too narrow to 0.4 too wide.", "r²SCAN+U can choose the wrong magnetic order, or give one to a crystal that really has none."], "caution": "Some of these results are doubtful; see the notes after them.", "values": {"neel_temperature_K": 283, "mean_field_temperature_K": 469, "curie_weiss_temperature_K": -301, "model_keeps_the_order": true, "magnon_bandwidth_meV": 508, "fastest_magnon_speed_km_per_s": 170, "mean_spins_with_what_they_induce_μB": {"Cu": 0.63}, "chief_couplings": [{"pair": "Cu–Cu", "distance_Å": 3.55, "neighbours": 1, "spins": "opposed", "J_meV": -1.5}, {"pair": "Cu–Cu", "distance_Å": 3.86, "neighbours": 4, "spins": "opposed", "J_meV": -21.7}, {"pair": "Cu–Cu", "distance_Å": 5.46, "neighbours": 4, "spins": "parallel", "J_meV": 7.4}, {"pair": "Cu–Cu", "distance_Å": 7.72, "neighbours": 4, "spins": "parallel", "J_meV": -2.7}, {"pair": "Cu–Cu", "distance_Å": 8.63, "neighbours": 8, "spins": "opposed", "J_meV": -1.4}]}, "structure": {"cell": {"a": 3.858, "c": 19.824}, "sites": [["Sr", "2a", 0, 0, 0], ["La", "4e", 0, 0, 0.1769], ["Cu", "4e", 0, 0, 0.4105], ["O", "4e", 0, 0, 0.2938], ["O", "8g", 0, 0.5, 0.0882]], "relaxed_in": "r²SCAN+U (U = 3 eV on Cu)", "starting_structure": "a calculated one from the Materials Project"}, "ground_state": {"method": "r²SCAN+U", "program": "dft", "energy_above_hull_meV_per_atom": 9, "magnetic_order": "antiferromagnetic"}, "notes_on_the_results": {"notes": ["In this calculation it is an insulator.", "All of one atom's couplings add up to: Cu +121 meV. In such a sum each counts as positive where it favours this order. The model fades them out between 7 and 14 Å, and each sum is of the faded ones, though the chief couplings are given whole. In the model, parallel spins lie 100 meV per spin above this order, with the structure held.", "In the model this order is stable against every small turn, so no spiral, canting or other order lies lower.", "In one direction its order has next to no stiffness, since its layers or chains are hardly coupled or since couplings cancel, and a lone layer or chain of such spins never quite orders. So the Monte Carlo's figure is only an estimate: the temperature at which the order spreads across the finite sample that was simulated, or across one of its layers. Whether and where the real crystal orders would depend on its anisotropy and on quantum fluctuations, which are left out.", "The magnons are from linear spin-wave theory without anisotropy. The long waves' speed in the slowest direction couldn't be settled.", "The response is on a k-mesh of 100 points, with a smearing of 0.05 eV.", "On Cu, r²SCAN's magnons are probably too high, as Sr₂CuO₂Cl₂'s are by nearly half."]}, "run_times": {"this_property": ["r²SCAN single point (22 atoms, 75 k-points, spin-polarised, light settings): 21 s on 16 vCPUs (AMD EPYC).", "r²SCAN single point with exchange couplings (22 atoms, 100 k-points, spin-polarised): 1.7 min on 16 vCPUs (Intel Xeon).", "UppASD, classical Heisenberg Monte Carlo temperature scan with the model's ground state and spin waves (4 spins and 330 couplings per cell, supercells of some thousands of spins): 4.0 min on 2 vCPUs (AMD EPYC).", "Together these used 41 vCPU-minutes."]}}